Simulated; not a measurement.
{"formula": "YBO2Te", "space_group": "Cmc2_1", "property": "spontaneous polarisation and its reversal", "method": {"name": "r²SCAN, by the Berry phase along a path from a relaxed non-polar structure, at 0 K", "program": "The DFT code, with our own scripts for that structure, the path, the branch and the barrier", "known_error": "No measurement tests this route's polarisation, but those of 22 ferroelectric phases were typically 28% from the measured ones in our tests."}, "notes": ["The polarisation by this route is the change from the reference, a non-polar structure halfway to the reversed crystal, on the one branch that the Berry phase follows over 6 points of a path from there to the crystal, which are interpolated and not relaxed. It is the charge that this route carries, and one that moves other atoms, or turns whole molecules, can give another size or the opposite sign.", "The reference was relaxed with its symmetry held, and is given with its own axes, origin and order of sites.", "The shifts of the crystal's sites run from the reference to the crystal, and are measured from the mean of the O atoms.", "The reference is the top of the path. Another route could be easier.", "The ideal field comes from the path's steepest slope of the energy against the polarisation, with the whole crystal turning over at once. Real crystals switch at far lower fields, by moving the walls between domains, if they don't break down first.", "References were sought only in the crystal's primitive cell. An antipolar order that needs a larger cell wasn't tried, and could lie far lower, even below the crystal.", "The values leave out spin–orbit coupling.", "The remaining notes are on the crystal's structure and ground state.", "The gap in r²SCAN is typically 20 to 30% too narrow, by our tests."], "caution": "Some of these results are doubtful; see the notes after them.", "structure": {"cell": {"a": 6.101, "b": 16.483, "c": 4.229}, "sites": [["Y", "4a", 0, 0.1783, 0], ["B", "4a", 0, 0.0403, 0.4151], ["O", "4a", 0, 0.0308, 0.0871], ["O", "4a", 0, 0.1164, 0.5153], ["Te", "4a", 0, 0.3227, 0.5057]], "relaxed_in": "r²SCAN", "starting_structure": "a guess, made by putting other elements into another crystal's structure, and relaxing or resizing it with learned potentials"}, "values": {"spontaneous_polarisation_μC_per_cm2": null, "switching_barrier_upper_bound_meV_per_atom": 281, "polar_well_depth_upper_bound_meV_per_atom": 281, "ideal_switching_field_upper_bound_MV_per_cm": 119, "polarisation_by_this_route_μC_per_cm2": 30.8, "its_components_along_the_axes_μC_per_cm2": {"c": -30.8}, "quanta_between_branches_μC_per_cm2": {"c": 31.9}, "shifts_along_the_polarisation_Å": {"Y": 0.22, "B": 0.58, "O1": -0.15, "O2": 0.15, "Te": 0.19}, "reference_band_gap_eV": 2.12, "reference_energy_above_the_crystal_meV_per_atom": 281, "reference_structure": {"space_group": "Cmcm", "cell": {"a": 6.071, "b": 16.381, "c": 4.506}, "sites": [["Y", "4c", 0, 0.1761, 0.25], ["B", "4c", 0, 0.9595, 0.25], ["O", "4c", 0, 0.0368, 0.25], ["O", "4c", 0, 0.8817, 0.25], ["Te", "4c", 0, 0.6817, 0.25]]}}, "ground_state": {"method": "r²SCAN", "program": "dft", "energy_above_hull_meV_per_atom": 0, "magnetic_order": "none"}, "notes_on_the_results": {"notes": ["The polarisation is given as this route's and not as the crystal's, since the route breaks covalent bonds of B and O, and so doesn't show that a field could reverse the crystal.", "The path has a gap at every point that was calculated."]}, "run_times": {"this_property": ["r²SCAN relaxation, 2 runs (10 atoms, 48 k-points): 9 s (2 steps) and 20 s (7 steps) on 4 vCPUs (AMD EPYC).", "r²SCAN single point (10 atoms, 168 k-points): 14 s on 4 vCPUs (AMD EPYC).", "r²SCAN single point with band energies, 2 runs (10 atoms, 48 k-points): 9 s (bands at 12 k-points) and 17 s (bands at 64 k-points) on 4 vCPUs (AMD EPYC).", "r²SCAN single point with Berry-phase polarisation, 6 runs (10 atoms, 288 k-points): 16 to 27 s each on 4 vCPUs (AMD EPYC), summing to 2.1 min.", "Together these used 13 vCPU-minutes."]}}